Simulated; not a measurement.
{"formula": "Na2InTiS4", "space_group": "P2/m", "property": "effective masses", "method": {"name": "r²SCAN without spin–orbit coupling or phonons, as the bare bands' conductivity masses, averaged over each edge's carriers at 300 K", "program": "The DFT code and BoltzTraP2 26.3.1", "known_error": "We have no test on magnets or on bands as narrow as its holes', whose masses depend strongly on the functional, and whose real carriers often hop as small polarons."}, "notes": ["A carrier's mass is the harmonic mean over directions.", "The distance to the next band is the least at one k-point, among the states within 0.1 eV of the edge.", "Spin–orbit coupling on its heavy atoms can change the masses markedly.", "The moments are held in their order, which a real crystal may have lost at 300 K. Another order, even of nearly the same energy, can halve or double a heavy mass.", "The magnetic cell is 4 times as large as the crystal's primitive cell. That folds the bands, so the next band can be the same one, brought from another wavevector.", "The remaining notes are on the crystal's structure and ground state.", "r²SCAN can choose the wrong magnetic order, or give one to a crystal that really has none."], "caution": "Some of these results are doubtful; see the notes after them.", "structure": {"cell": {"a": 6.578, "b": 3.714, "c": 6.901, "beta": 108.36}, "sites": [["Na", "1a", 0, 0, 0], ["Na", "1e", 0.5, 0.5, 0], ["In", "1f", 0, 0.5, 0.5], ["Ti", "1g", 0.5, 0, 0.5], ["S", "2m", 0.2493, 0, 0.7156], ["S", "2n", 0.274, 0.5, 0.2862]], "relaxed_in": "r²SCAN", "starting_structure": "a calculated one from the Alexandria database"}, "values": {"electron_mass_mₑ": 1.1, "electron_masses_by_direction_mₑ": {"along b": 0.45, "at 5° from [101]": 2.4, "at 2° from [10−1]": 7.8}, "electron_density_of_states_mass_mₑ": 1.6, "effective_density_of_conduction_states_at_300_K_per_cm3": 5e+19, "distance_to_the_next_conduction_band_of_its_spin_eV": 0.26, "hole_mass_mₑ": 3.6, "hole_masses_by_direction_mₑ": {"at 2° from a": 2.4, "along b": 3.0, "at 2° from the normal to the ab plane": 12}, "hole_density_of_states_mass_mₑ": 3.2, "effective_density_of_valence_states_at_300_K_per_cm3": 1.4e+20, "distance_to_the_next_valence_band_of_its_spin_eV": 0.15}, "ground_state": {"method": "r²SCAN", "program": "dft", "energy_above_hull_meV_per_atom": 31, "magnetic_order": "antiferromagnetic"}, "notes_on_the_results": {"notes": ["The gap of these bands, 0.11 eV, is well under HSE06's, 1.73, but HSE06 can overstate the gaps of such compounds, so either may be the nearer.", "The real crystal may be a metal, without these band edges.", "The remaining notes are on the crystal's structure and ground state.", "Calculated moments can open a gap as narrow as this crystal's in one that is really a metal, as r²SCAN's do in TaSe₂, though a real gap may also be wider."]}, "run_times": {"this_property": ["r²SCAN single point with band energies, 5 runs (32 atoms, 150 k-points, spin-polarised): from 72 s (bands at 32 k-points) to 8.6 min (bands at 320 k-points) on 16 vCPUs (Intel Xeon), summing to 23 min.", "BoltzTraP2, band interpolation and Boltzmann transport (32 atoms, 10 bands, 470 irreducible k-points): 4 s on 4 vCPUs (AMD EPYC).", "Together these used 6.1 vCPU-hours."]}}